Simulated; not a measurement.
{"fragment": "SiCH3", "formula": "SiCH3", "face": "CoSi(100)", "about": "Part of a network of reactions for the thermal atomic layer deposition of CoSi on itself. The slab was cut from the crystal at rev-vdW-DF2's lattice (a = 4.419 Å), and is 7.5 Å thick, with its lowest 50% of atoms held and Co and Si outermost. In rev-vdW-DF2 it had the lowest surface energy, by only 1 to 3%, of 29 endings of 6 low-index faces that aren't polar, each in its smallest cell, at chemical potentials midway between those of the film's equilibria with its two neighbouring solids. In rev-vdW-DF2's tests of this slab with Cl, CO and an adatom, a finer k-mesh than the energies' moved an energy of adsorption by up to 0.008 eV (0.5%), a wider cell (where the site was the same) by 0.005 eV (0.3%), and more held layers by 0.01 eV (0.7%), where the percentages are of those energies' mean size. The clean slab has no moment in rev-vdW-DF2, but r²SCAN+rVV10 has a magnetic state that is 20 meV an atom lower, which isn't used.", "method": "Plane-wave PAW DFT. rev-vdW-DF2 made the structures and vibrations, from starts that learned potentials proposed, and r²SCAN+rVV10, optB88-vdW and RPBE are single points on those structures. optB88-vdW is close kin to rev-vdW-DF2, so their agreement shows little, and RPBE has no dispersion, so it binds large fragments too weakly. A star marks what is adsorbed. Each fragment is alone in its cell on a clean face, where a film that grows is crowded and rough. Energies are electronic, with no zero-point energy unless they say so. The slab is Co48Si48, with its lowest 48 atoms held, in a cell of 1.17 nm² by 25 Å, with a dipole correction. Its k-mesh is 2×2 shifted for structures and 3×3 for energies, which are extrapolated from a Gaussian smearing of 0.2 eV. Each energy had a search for lower electronic states. rev-vdW-DF2's also tested for a magnet, and the other methods have spin only where it found one. Free molecules and solids were relaxed in rev-vdW-DF2 too, in cells and meshes of their own, and each method has one cutoff for them and the slab. Atoms count as bonded within 1.22 times the sum of their covalent radii plus 0.1 Å, and hollows of different stacking aren't told apart. Wavenumbers are with the slab held still, so by the reduced mass the stretch of a bond to one of its atoms is too low, by up to about half where that atom is much the lighter.", "search": "The learned potential PET-MAD relaxed 40 starts, which were made by docking it at random sites. It then tried 16 changes to the lowest. Another learned potential relaxed 96 more starts. DFT relaxed 5 of the proposed structures.", "known_errors": ["Against 9 binding energies of H, O and small molecules on Ru, Rh and Ir, derived from measurements, the mean absolute error was 0.33 eV (29% of the mean size) in rev-vdW-DF2, 0.49 (43%) in r²SCAN+rVV10, 0.33 (29%) in optB88-vdW and 0.29 (25%) in RPBE. In rev-vdW-DF2, all of them were too strong. RPBE's error is mostly that of NH₃ and two alkanes, which it binds too weakly or not at all. In rev-vdW-DF2, 7 differences between them of over 0.2 eV (0.61 on average) were 25% off, and 100% had the right sign. So rev-vdW-DF2 missed our pass mark (0.2 eV and 25%, with differences under 50% off and 85% right in sign). Trends between faces are barely tested. No measured case had a halogen, a precursor or a large ligand, or was on Mo or a compound.", "A random 75 early fragments were searched again, about three times as hard and from another seed. In rev-vdW-DF2 that found a state over 0.1 eV lower (3% of a mean formation energy) in 6 of them, by at most 0.8 eV. The larger ones among them had had about 50 to 65 starts on PET-MAD, where later ones have 112."], "formation_energy_eV": {"reaction": "CH4(g) + SiH4(g) → SiCH3* + 2.5 H2(g)", "rev-vdW-DF2": -0.34, "r²SCAN+rVV10": -0.42, "optB88-vdW": -0.18, "RPBE": 0.21, "range": "0.63 eV, 219% of their mean size (0.24 eV without RPBE)", "signs": "differ, but only by RPBE's"}, "in_rev-vdW-DF2": {"bonded": "Si to 2 Co and 2 Si", "bonds_to_the_slab_Å": {"Si5–Co(s)": [2.22, 2.25], "Si5–Si(s)": [2.37, 2.84]}, "own_bonds_Å": {"C1–H2": 1.1, "C1–H3": 1.1, "C1–H4": 1.1, "C1–Si5": 1.88}, "bader_charge_e": 0.35, "bader_charges_e": {"C1": -0.73, "H2": 0.04, "H3": 0.04, "H4": 0.04, "Si5": 0.96}, "work_function_eV": {"clean": 4.79, "with_it": 4.43}, "d_band_centre_of_the_bonded_atoms_when_clean_eV": -1.2, "largest_move_of_a_slab_atom_Å": 0.17, "wavenumbers_cm-1": "80 109 116 155 211 283 700 730 743 1214 1388 1391 2943 3026 3032", "poses_and_their_eV_above_it_on_the_structures_mesh": [["Si to 2 Co and 2 Si", 0.0], ["Si to 2 Co and 2 Si", 0.02], ["Si to 3 Co and 2 Si", 0.08], ["Si to 3 Co and 2 Si", 0.14]], "structure_Å": "C1 0.00 0.00 2.96; H2 -0.62 -0.59 3.64; H3 1.02 -0.41 2.93; H4 0.04 1.04 3.32; Si5 -0.77 -0.03 1.24; Co(s) -0.01 -0.18 -0.87; Si(s) -1.08 2.09 -0.62; Si(s) -1.67 -1.84 0.01; Co(s) -2.53 0.43 -0.04"}, "run_times": ["a search for a fragment's poses with the learned potential PET-MAD (101 atoms): 264 s on 16 vCPUs (AMD EPYC).", "relaxations with a learned potential, and not DFT (101 atoms): 8 s on one shared H100.", "rev-vdW-DF2 relaxation of a slab, 6 runs (96 to 101 atoms): 26 to 280 s each on 16 vCPUs (AMD EPYC).", "rev-vdW-DF2 single point on a slab, with a search for lower electronic states, 3 runs (96 to 101 atoms): 18 to 619 s each on 16 vCPUs (AMD EPYC, Intel Xeon).", "r²SCAN+rVV10 single point on a slab, with a search for lower electronic states, 2 runs (96 to 101 atoms): 173 to 187 s each on 16 vCPUs (AMD EPYC).", "optB88-vdW single point on a slab, with a search for lower electronic states, 2 runs (96 to 101 atoms): 42 to 73 s each on 16 vCPUs (AMD EPYC).", "RPBE single point on a slab, with a search for lower electronic states, 2 runs (96 to 101 atoms): 36 to 72 s each on 16 vCPUs (AMD EPYC).", "rev-vdW-DF2 force constants of an adsorbate by finite differences in the DFT code (101 atoms): 617 s on 16 vCPUs (AMD EPYC)."]}